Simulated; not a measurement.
{"formula": "Ca2VO4", "space_group": "Pbam", "property": "surface energy and band edges", "of": {"face": "(0 1 0)", "termination": "CaO, with O at 1.22 Å beneath it as cut"}, "method": {"name": "r²SCAN+U (U = 1 eV on V) on a slab, with HSE06 for the band edges that are marked so", "program": "dft", "known_error": "Magnets with a gap are untested, and on ten faces of other crystals ionisation energies were on average 0.8 eV too low in r²SCAN and 0.4 eV off in HSE06, and up to 1.7 and 1.1 too low. No slab in those tests had a U."}, "notes": ["The slab was started in the crystal's magnetic order, and no other was tried at the face.", "The band edges are the crystal's own, and leave out the face's states in the gap.", "The moments are sizes, for each element's outermost atoms, however deep those lie. Each is within a sphere whose radius is about 0.4 of its atom's shortest bond, so a change in that bond at the face changes the value by that alone.", "The cut breaks 33.3 Ca–O (2.33 to 2.61 Å) bonds per nm², for the two new faces together.", "In the slab's middle, the orbitals that have a U started from the crystal's own filling. Near its faces they went on from a thinner slab's, which had started from that too. The free atoms were slightly shaken. The outer ions' other fillings weren't searched, and one may lie lower.", "The slab is bare and stoichiometric. A learned potential (PET-OMat) chose its cut and starting positions, from which r²SCAN+U relaxed it, with its middle held. A reconstruction may have been missed.", "The remaining notes are on the crystal's structure and ground state.", "r²SCAN+U can choose the wrong magnetic order, or give one to a crystal that really has none.", "A U can give moments to a compound with one d electron that really has none, as it does the metal SrVO₃, and VO₂, whose ions really pair."], "caution": "Some of these results are doubtful; see the notes after them.", "values": {"surface_energy_J_per_m2": 1.45, "ionisation_energy_eV": 3.34, "electron_affinity_eV": 1.77, "ionisation_energy_hse06_eV": 4.34, "electron_affinity_hse06_eV": 1.19, "gap_at_face_eV": 1.45, "filled_surface_states_above_valence_top_eV": 0.13, "tensile_surface_stress_averaged_over_directions_N_per_m": -0.3, "outer_atoms_move_out_from_slab_middle_A": {"Ca": -0.24, "O": -0.05}, "moment_within_spheres_of_topmost_atoms_μB": {"V": 0.8}, "their_moment_within_spheres_in_the_crystal_μB": {"V": 0.8}}, "structure": {"cell": {"a": 5.657, "b": 9.229, "c": 3.188}, "sites": [["Ca", "4g", 0.0807, 0.3203, 0], ["V", "2b", 0, 0, 0.5], ["O", "4g", 0.2173, 0.0499, 0], ["O", "4h", 0.1223, 0.8149, 0.5]], "relaxed_in": "r²SCAN+U (U = 1 eV on V)", "starting_structure": "a calculated one from the Open Quantum Materials Database", "slab": {"atoms": 42, "thickness_A": 27.7, "surface_cell": {"a": 3.19, "b": 5.66, "gamma": 90.0}}}, "ground_state": {"method": "r²SCAN+U", "program": "dft", "energy_above_hull_meV_per_atom": 24, "magnetic_order": "ferromagnetic", "kind_of_order_is_decided_in_this_method": false}, "notes_on_the_results": {"notes": ["In HSE06 the crystal and the slab may have their open shells in different states, so its band edges are less sure.", "The remaining notes are on the crystal's structure and ground state.", "Another structure of this formula, one built by analogy with a form of Ca₂MnO₄, in space group I4_1/acd, lies 12 meV per atom below the crystal.", "The magnetic order is undecided, since the lowest states are too close to rank with confidence."]}, "run_times": {"this_property": ["The learned potential PET-OMat, first guess at the structure, which DFT may not use (14 atoms): 21 s on 4 vCPUs (AMD EPYC).", "The learned potential PET-OMat, screening and relaxations of candidate slabs, 3 runs (at most 96 atoms): from 45 s (1 face) to 7.1 min (14 faces) on 16 vCPUs (AMD EPYC), summing to 8.6 min.", "r²SCAN+U relaxation in a fixed cell, 10 runs (spin-polarised): from 20 s (14 atoms, 84 k-points, 6 steps) to 8.0 min (84 atoms, 12 k-points, cell with vacuum, 8 steps) on 16 vCPUs (AMD EPYC), summing to 21 min.", "r²SCAN+U single point, 4 runs (14 atoms, spin-polarised): from 11 s (84 k-points) to 46 s (195 k-points) on 4 vCPUs (AMD EPYC), summing to 92 s.", "r²SCAN+U single point, 9 runs (spin-polarised, cell with vacuum): from 20 s (28 atoms, 12 k-points) to 4.2 min (112 atoms, 9 k-points) on 16 vCPUs (AMD EPYC), summing to 15 min.", "r²SCAN+U single point with band energies, 3 runs (spin-polarised, cell with vacuum): from 4.0 min (42 atoms, 28 k-points, bands at 53 k-points) to 8.1 min (112 atoms, 9 k-points, bands at 17 k-points) on 16 vCPUs (AMD EPYC), summing to 18 min.", "r²SCAN+U single point with band energies (14 atoms, 48 k-points, bands at 1 k-point, spin-polarised): 13 s on 4 vCPUs (AMD EPYC).", "HSE06 single point with band energies (14 atoms, 48 k-points, bands at 1 k-point, spin-polarised): 43 s on 16 vCPUs (AMD EPYC).", "HSE06 single point (70 atoms, 4 k-points, spin-polarised, cell with vacuum): 64 min on 32 vCPUs (AMD EPYC).", "HSE06 single point, 2 runs (spin-polarised, cell with vacuum): 10 min (28 atoms, 12 k-points) and 90 min (56 atoms, 6 k-points) on 16 vCPUs (AMD EPYC).", "Together these used 78 vCPU-hours.", "These runs were for 3 cuts of its faces together."]}}